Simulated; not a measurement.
{"formula": "KLaGeSe4", "space_group": "P2_1", "property": "Raman spectrum", "method": {"name": "harmonic modes at Γ, from force constants by displacements in r²SCAN+rVV10, and Born charges and Raman tensors by perturbation theory in r²SCAN, with Placzek's formula for a powder's areas at 532 nm and 300 K, off resonance", "program": "The DFT code, with our own scripts for the modes, their symmetries and their areas", "known_error": "In our tests on 40 insulators, half of 110 measured Raman lines were met within 1.4%, and nine in ten within 7%; the line of largest area was the one that is measured strongest in 8 of 10 crystals (whose spectra we took from memory), and no efficiency was set against a measured one."}, "notes": ["Strongest means of largest area. Widths aren't calculated, and a narrow line may stand taller.", "Only a few kinds of bond are examined in naming a mode's motion, so it may also stretch others.", "Stability away from Γ wasn't calculated.", "The remaining notes are on the crystal's structure and ground state.", "The gap in r²SCAN+rVV10 is typically 20 to 30% too narrow, by our tests."], "caution": "Some of these results are doubtful; see the notes after them.", "structure": {"cell": {"a": 6.903, "b": 7.039, "c": 8.914, "beta": 107.88}, "sites": [["K", "2a", 0.2432, 0, 0.4375], ["La", "2a", 0.2673, 0.0075, 0.9447], ["Ge", "2a", 0.2837, 0.4773, 0.1867], ["Se", "2a", 0.0844, 0.4312, 0.9218], ["Se", "2a", 0.0863, 0.4733, 0.3558], ["Se", "2a", 0.4707, 0.7332, 0.7632], ["Se", "2a", 0.4889, 0.7506, 0.2236]], "relaxed_in": "r²SCAN+rVV10", "starting_structure": "a calculated one from the Materials Project"}, "values": {"lines_allowed_by_symmetry": 39, "strongest_line_cm-1": 216, "strongest_line_percent_of_area": 47, "strongest_line_efficiency_1e-9_per_cm_per_sr": 2500, "total_efficiency_1e-9_per_cm_per_sr": 5300, "lines": [{"frequency_cm-1": 51, "symmetry": "B", "area_percent_of_strongest": 4, "kinetic_energy_and_motion": "Se 85%"}, {"frequency_cm-1": 54, "symmetry": "A", "area_percent_of_strongest": 1, "kinetic_energy_and_motion": "Se 61%, La 24%"}, {"frequency_cm-1": 56, "symmetry": "A", "area_percent_of_strongest": 2, "kinetic_energy_and_motion": "Se 68%, La 17%"}, {"frequency_cm-1": 59, "symmetry": "A", "area_percent_of_strongest": 4, "kinetic_energy_and_motion": "Se 64%, K 16%"}, {"frequency_cm-1": 66, "symmetry": "B", "area_percent_of_strongest": 1, "kinetic_energy_and_motion": "K 39%, La 34%, Se 23%"}, {"frequency_cm-1": 68, "symmetry": "A", "area_percent_of_strongest": 5, "kinetic_energy_and_motion": "Se 67%, Ge 16%"}, {"frequency_cm-1": 70, "symmetry": "A", "area_percent_of_strongest": 3, "kinetic_energy_and_motion": "K 44%, La 28%, Se 24%"}, {"frequency_cm-1": 72, "symmetry": "B", "area_percent_of_strongest": 5, "kinetic_energy_and_motion": "Se 46%, K 32%, Ge 15%"}, {"frequency_cm-1": 77, "symmetry": "B", "area_percent_of_strongest": 1, "kinetic_energy_and_motion": "K 48%, Se 38%"}, {"frequency_cm-1": 79, "symmetry": "A", "area_percent_of_strongest": 4, "kinetic_energy_and_motion": "Se 38%, K 31%, La 19%"}, {"frequency_cm-1": 89, "symmetry": "A", "area_percent_of_strongest": 2, "kinetic_energy_and_motion": "K 62%, Se 20%"}, {"frequency_cm-1": 91, "symmetry": "B", "area_percent_of_strongest": "<1", "kinetic_energy_and_motion": "Se 65%, K 17%"}, {"frequency_cm-1": 95, "symmetry": "B", "area_percent_of_strongest": "<1", "kinetic_energy_and_motion": "Se 39%, K 35%, La 24%"}, {"frequency_cm-1": 99, "symmetry": "A", "area_percent_of_strongest": "<1", "kinetic_energy_and_motion": "Se 69%, Ge 15%; bends GeSe₄ groups"}, {"frequency_cm-1": 101, "symmetry": "B", "area_percent_of_strongest": "<1", "kinetic_energy_and_motion": "Se 45%, La 23%, Ge 22%"}, {"frequency_cm-1": 104, "symmetry": "A", "area_percent_of_strongest": "<1", "kinetic_energy_and_motion": "Se 78%; bends GeSe₄ groups"}, {"frequency_cm-1": 105, "symmetry": "B", "area_percent_of_strongest": "<1", "kinetic_energy_and_motion": "Se 86%; turns GeSe₄ groups"}, {"frequency_cm-1": 111, "symmetry": "A", "area_percent_of_strongest": 3, "kinetic_energy_and_motion": "La 37%, Se 30%, K 26%; stretches La–Se"}, {"frequency_cm-1": 112, "symmetry": "B", "area_percent_of_strongest": "<1", "kinetic_energy_and_motion": "La 51%, Se 38%"}, {"frequency_cm-1": 120, "symmetry": "A", "area_percent_of_strongest": 2, "kinetic_energy_and_motion": "Se 55%, K 35%"}, {"frequency_cm-1": 121, "symmetry": "B", "area_percent_of_strongest": 4, "kinetic_energy_and_motion": "Se 89%; bends GeSe₄ groups"}, {"frequency_cm-1": 123, "symmetry": "A", "area_percent_of_strongest": 4, "kinetic_energy_and_motion": "Se 52%, K 25%, La 21%; stretches La–Se"}, {"frequency_cm-1": 126, "symmetry": "B", "area_percent_of_strongest": 2, "kinetic_energy_and_motion": "K 76%, Se 23%"}, {"frequency_cm-1": 128, "symmetry": "A", "area_percent_of_strongest": 5, "kinetic_energy_and_motion": "Se 69%, La 24%; stretches La–Se"}, {"frequency_cm-1": 136, "symmetry": "B", "area_percent_of_strongest": 4, "kinetic_energy_and_motion": "Se 69%, La 28%; stretches La–Se"}, {"frequency_cm-1": 140, "symmetry": "A", "area_percent_of_strongest": 4, "kinetic_energy_and_motion": "Se 79%, La 17%; bends GeSe₄ groups"}, {"frequency_cm-1": 147, "symmetry": "B", "area_percent_of_strongest": 2, "kinetic_energy_and_motion": "Se 84%; bends GeSe₄ groups"}, {"frequency_cm-1": 154, "symmetry": "A", "area_percent_of_strongest": 9, "kinetic_energy_and_motion": "Se 82%; bends GeSe₄ groups"}, {"frequency_cm-1": 155, "symmetry": "B", "area_percent_of_strongest": 2, "kinetic_energy_and_motion": "Se 80%; bends GeSe₄ groups"}, {"frequency_cm-1": 162, "symmetry": "A", "area_percent_of_strongest": 20, "kinetic_energy_and_motion": "Se 75%, La 18%; bends GeSe₄ groups"}, {"frequency_cm-1": 175, "symmetry": "B", "area_percent_of_strongest": "<1", "kinetic_energy_and_motion": "Se 64%, La 32%; stretches La–Se"}, {"frequency_cm-1": 216, "symmetry": "A", "area_percent_of_strongest": 100, "kinetic_energy_and_motion": "Se 99%; stretches Ge–Se symmetrically"}, {"frequency_cm-1": 218, "symmetry": "B", "area_percent_of_strongest": "<1", "kinetic_energy_and_motion": "Se 99%; stretches Ge–Se symmetrically"}, {"frequency_cm-1": 272, "symmetry": "A", "area_percent_of_strongest": "<1", "kinetic_energy_and_motion": "Ge 58%, Se 41%; stretches Ge–Se antisymmetrically"}, {"frequency_cm-1": 274, "symmetry": "B", "area_percent_of_strongest": "<1", "kinetic_energy_and_motion": "Ge 58%, Se 41%; stretches Ge–Se antisymmetrically"}, {"frequency_cm-1": 283, "symmetry": "A", "area_percent_of_strongest": 4, "kinetic_energy_and_motion": "Ge 59%, Se 40%; stretches Ge–Se antisymmetrically"}, {"frequency_cm-1": 290, "symmetry": "B", "area_percent_of_strongest": "<1", "kinetic_energy_and_motion": "Ge 59%, Se 39%; stretches Ge–Se antisymmetrically"}, {"frequency_cm-1": 301, "symmetry": "B", "area_percent_of_strongest": "<1", "kinetic_energy_and_motion": "Ge 64%, Se 36%; stretches Ge–Se antisymmetrically"}, {"frequency_cm-1": 303, "symmetry": "A", "area_percent_of_strongest": 11, "kinetic_energy_and_motion": "Ge 63%, Se 35%; stretches Ge–Se antisymmetrically"}], "optical_modes_by_where_symmetry_allows_them": {"Raman and infrared": "20A + 19B"}, "mean_electronic_permittivity": 5.34}, "ground_state": {"method": "r²SCAN+rVV10", "program": "dft", "energy_above_hull_meV_per_atom": 0, "magnetic_order": "none"}, "notes_on_the_results": {"notes": ["In the vibration at 216 cm⁻¹, with the largest move of an atom taken as 0.1 Å, the first-order changes of length include +0.08 to +0.11 Å for Ge–Se (2.32 to 2.36 Å long, and changing most at 2.36), −0.04 to +0.03 Å for La–Se (3.03 to 3.22 Å long, and changing most at 3.08) and −0.11 to +0.04 Å for K–Se (3.34 to 3.87 Å long, and changing most at 3.34).", "For the three strongest lines, the sites with at least 15% of the kinetic energy are: Se1 (30%), Se4 (24%), Se2 (23%) and Se3 (22%) in the A line at 216 cm⁻¹; Se4 (33%), Se3 (29%) and La (18%) in the A line at 162 cm⁻¹; Ge (63%) and Se2 (24%) in the A line at 303 cm⁻¹. An element's sites are numbered in the structure's order.", "With a least direct gap of only 2.06 eV in r²SCAN+rVV10, the Raman strengths are rough, and in our test a gap of 1.2 eV gave ZnO the wrong strongest line. They grow fast as a gap narrows, so any error in the gap shows in them, and a laser of 2.33 eV that is near the real gap, or above it, gives other strengths, by resonance.", "Polar modes are given at their transverse frequencies, with only the Raman area that is scattered within about 15 cm⁻¹ of those. Their longitudinal and oblique waves scatter at other frequencies, up to 315 cm⁻¹, and are left out of the lines, the total and the shares."]}, "run_times": {"this_property": ["r²SCAN+rVV10 finite-difference Γ-point phonons with their ground state (14 atoms, 36 k-points): 3.6 min on 16 vCPUs (AMD EPYC).", "r²SCAN DFPT permittivity and Born charges with their ground state (14 atoms, 36 k-points, 100-point k-mesh for the density and further k-points of its own for the field's response): 5.6 min on 16 vCPUs (Intel Xeon).", "r²SCAN DFPT Raman tensors and χ⁽²⁾ with their ground state (14 atoms, 48 k-points, 210-point k-mesh for the density and further k-points of its own for the field's response): 40 min on 16 vCPUs (Intel Xeon).", "Together these used 13 vCPU-hours."]}}